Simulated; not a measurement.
{"formula": "FeIr3Zn2", "space_group": "Cmmm", "property": "Bader charges", "method": {"name": "r²SCAN, with Bader's analysis of the density", "program": "our DFT code", "known_error": "In our tests on over 100 crystals, our DFT code's and VASP's mean charges of an element differed by 0.01 e in the median, and by about 0.3 e at most, in perchlorates, where our DFT code's match a calculation with all the electrons."}, "notes": ["A Bader charge is not an oxidation state: in a salt it's usually smaller, and in an alloy it also counts how the atoms share the space.", "Our own script averages the atoms' charges, and gives any maximum of the density on a bond between two like atoms of a non-metal or metalloid to those atoms.", "Electrons between the atoms, as in an electride, count as an atom's unless the density has a maximum there.", "The values leave out spin–orbit coupling.", "The remaining notes are on the crystal's structure and ground state.", "r²SCAN puts the magnetic metals Cr, Fe and Co too low in energy beside many of their compounds, so one that has been made can seem unstable, most of all where that element is among its competing phases.", "r²SCAN can give a metal moments that are too large, or that the real one lacks, and can choose the wrong order."], "caution": "The crystal's structure or ground state is in some doubt; see the notes after the results.", "values": {"mean_charges_e": {"Fe": 0.9, "Ir": -0.7, "Zn": 0.6}, "mean_basin_volumes_Å3": {"Fe": 9.1, "Ir": 17.6, "Zn": 9.5}}, "structure": {"cell": {"a": 4.238, "b": 12.738, "c": 5.994}, "sites": [["Fe", "4i", 0, 0.165, 0], ["Ir", "4k", 0, 0, 0.2494], ["Ir", "8n", 0, 0.3324, 0.2459], ["Zn", "2b", 0.5, 0, 0], ["Zn", "2c", 0.5, 0, 0.5], ["Zn", "4j", 0, 0.1671, 0.5]], "relaxed_in": "r²SCAN", "starting_structure": "a calculated one from the Alexandria database"}, "ground_state": {"method": "r²SCAN", "program": "our DFT code", "energy_above_hull_meV_per_atom": 22, "magnetic_order": "antiferromagnetic", "kind_of_order_is_decided_in_this_method": false}, "notes_on_the_results": {"notes": ["The remaining notes are on the crystal's structure and ground state.", "The magnetic order is undecided, since the lowest states are too close to rank with confidence."]}, "run_times": {"this_property": ["Our DFT code, r²SCAN single point with Bader charges (24 atoms, 288 k-points, spin-polarised): 81 s on 16 vCPUs (Intel Xeon)."]}}